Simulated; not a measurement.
{"material": "amorphous Zr₅₅Hf₂₆Si₁₉ oxide", "family": "amorphous high-κ oxides", "design": {"base": "Zr", "second": "Hf", "second_percent": 26, "third": "Si", "third_percent": 19, "fourth": null, "fourth_percent": 0, "nitrogen": 0}, "nominal_atomic_percent": {"Hf": 8.67, "O": 66.67, "Si": 6.33, "Zr": 18.33}, "method": "One cell of this glass, which learned potentials quenched from the melt and DFT then relaxed. One cell's values scatter about the glass's. Springs kept the hot anions from pairing. So fast a quench leaves more disorder than a real glass has, and the composition may really crystallise or unmix. VASP then calculated the cells in r²SCAN+rVV10 at one k-point, without spin. A cell counts as relaxed if no force is over 0.15 eV/Å. A learned potential proposes how the ions follow a strain or a field, and directions in which it slides are pinned. That can leave one cell's modulus a fifth too high. The moduli are Voigt's averages, an upper bound. Neighbours are counted within 1.32 times the cation's usual distance to its three nearest anions, and their means are over the cations. The mean bond length averages each kind of bond's median. The formation energy is from the elements' crystals and molecules, whose runs had their own cutoff and k-meshes, with no correction. The electrons' responses are plain r²SCAN's. The spectrum is of independent electrons on a finer mesh, with the empty bands raised by HSE06's shift. Tauc's line is fitted where α is 30,000 to 200,000 per cm, and no gap is given where it ends well below the cells' lowest transitions. The index is at 633 nm, from ε∞ in a finite field, with that spectrum's dispersion.", "check_against_measurements": {"summary": "Against measurements on dense films and bulk glasses of oxides and oxynitrides, this method's mean error, and its root-mean-square error in a change, were: density 1% low and 5% (45 cases); Young's modulus 18% low and 21% (29 cases); index 1% high and 3% (34 cases); dielectric constant κ 3% low and 37% (76 cases); Tauc gap 13% low and 23% (31 cases, and 1 with no value). Over amorphous materials of all sorts, they were 1% high and 2% for 50 bond lengths, and 1% high and 13% for 53 coordination numbers. No formation energy or thermal conductivity was compared.", "properties": {"density": {"bar": "met", "least_change_taken_as_resolved": "12%"}, "Young's modulus": {"bar": "missed, with an error in a change of 21% (23% among films), against a bar of 11% and 64% for predicting no change", "least_change_taken_as_resolved": "26%"}, "refractive index": {"bar": "missed, with an error in a change of 4.1% among films, against a bar of 3.5% and 19% for predicting no change", "least_change_taken_as_resolved": "7%"}, "dielectric constant κ": {"bar": "missed, with an error in a change of 37% (45% among films), against a bar of 15% and 90% for predicting no change", "least_change_taken_as_resolved": "57%"}, "Tauc gap": {"bar": "missed, with an error in a change of 23%, against a bar of 9% and 39% for predicting no change", "least_change_taken_as_resolved": "26%"}, "mean bond length": {"bar": "missed, with an error in a change of 2.7% among films, against a bar of 2% and 22% for predicting no change", "least_change_taken_as_resolved": "4%"}, "mean coordination number": {"bar": "missed, with an error in a change of 13% (15% among films), against a bar of 10% and 69% for predicting no change", "least_change_taken_as_resolved": "17%"}}}, "known_limit": "In the comparison with measurements, five of nine films with much La or Zr had a calculated κ of 1.6 to 1.8 times the measured one, though two of LaLuO₃ had a third too little. So a rise in κ that comes from adding either may not be real.", "atoms_in_the_cell": {"Hf": 9, "O": 68, "Si": 6, "Zr": 19}, "density_g_per_cm3": 5.983, "youngs_modulus_gpa": 146.584, "mean_coordination": 6.0, "mean_bond_length_angstrom": 2.071, "formation_energy_ev_per_atom": -3.544, "static_dielectric_constant": 17.895, "refractive_index": 2.049, "tauc_gap_ev": 5.19, "bulk_modulus_gpa": 129.501, "shear_modulus_gpa": 55.891, "electronic_dielectric_constant": 4.071, "hse06_gap_between_levels_at_gamma_ev": 4.675, "failures": [], "structure_from_the_learned_potential": {"cubic_cell_side_angstrom": 10.862, "positions_angstrom": {"Hf": [[9.174, 8.836, 4.629], [8.234, 5.405, 0.822], [10.653, 10.627, 1.667], [5.638, 1.464, 7.366], [2.424, 3.056, 8.08], [10.058, 4.006, 7.884], [0.611, 5.284, 10.594], [7.011, 0.038, 0.773], [7.283, 2.779, 2.244]], "O": [[6.739, 4.634, 10.409], [8.05, 2.615, 4.134], [2.87, 3.366, 4.505], [1.741, 6.844, 9.381], [0.306, 8.877, 0.39], [9.187, 3.354, 6.105], [3.586, 4.241, 1.746], [2.171, 10.795, 5.384], [4.164, 10.22, 3.701], [9.606, 7.568, 8.804], [4.37, 6.099, 0.042], [1.71, 10.208, 2.418], [5.323, 0.477, 5.596], [4.141, 8.278, 9.478], [3.381, 8.38, 1.103], [10.27, 5.951, 7.167], [2.67, 7.536, 6.96], [10.148, 0.668, 6.552], [10.037, 6.518, 0.699], [6.737, 0.707, 2.679], [0.12, 8.578, 5.859], [8.027, 4.733, 7.931], [8.976, 3.744, 1.648], [4.313, 0.526, 8.503], [0.676, 3.645, 0.732], [3.403, 2.414, 10.057], [5.402, 2.721, 1.211], [1.147, 3.68, 6.517], [8.054, 10.486, 4.963], [7.154, 0.432, 8.014], [0.949, 9.359, 8.598], [9.087, 10.046, 9.202], [8.771, 9.858, 1.135], [0.001, 0.724, 10.785], [7.622, 8.505, 3.362], [7.511, 7.266, 0.196], [10.69, 8.054, 3.333], [6.464, 2.97, 6.208], [8.392, 7.201, 5.524], [7.362, 8.625, 7.661], [9.558, 4.593, 10.05], [9.777, 1.413, 2.245], [5.621, 8.069, 4.918], [3.887, 2.544, 6.586], [6.761, 4.811, 2.222], [0.767, 5.028, 4.177], [9.79, 2.246, 8.923], [1.579, 6.175, 1.458], [10.464, 10.41, 3.91], [2.67, 10.689, 10.615], [5.463, 7.058, 2.139], [1.603, 1.347, 8.327], [5.702, 9.486, 1.67], [5.244, 2.919, 3.691], [4.427, 5.683, 4.001], [6.752, 9.538, 10.039], [4.234, 5.599, 6.567], [2.616, 7.65, 3.815], [8.764, 6.144, 2.84], [3.389, 1.54, 2.563], [6.953, 4.966, 5.039], [4.948, 0.476, 0.22], [5.755, 3.271, 8.674], [0.965, 4.217, 8.898], [3.502, 4.633, 9.002], [0.482, 2.355, 4.353], [6.028, 6.105, 8.389], [7.796, 1.819, 0.423]], "Si": [[6.652, 4.623, 8.77], [3.795, 0.832, 9.975], [7.56, 9.883, 8.627], [1.278, 3.648, 4.873], [4.26, 2.894, 2.383], [7.747, 3.574, 5.417]], "Zr": [[6.878, 6.527, 3.576], [3.551, 1.114, 4.749], [0.611, 7.615, 7.541], [1.411, 9.35, 4.249], [3.92, 7.21, 5.294], [3.523, 6.369, 2.134], [9.714, 1.312, 4.721], [5.517, 7.961, 0.236], [8.235, 6.826, 7.438], [3.737, 10.366, 1.733], [4.652, 4.052, 10.651], [9.928, 2.513, 0.247], [10.703, 0.454, 8.447], [9.279, 8.366, 10.649], [3.815, 6.531, 8.509], [4.779, 4.083, 5.361], [2.06, 8.754, 10.237], [6.285, 10.001, 4.004], [10.802, 6.201, 2.775]]}}, "structure_relaxed_by_dft": {"cubic_cell_side_angstrom": 10.845, "positions_angstrom": {"Hf": [[9.165, 8.825, 4.614], [8.217, 5.394, 0.811], [10.621, 10.616, 1.672], [5.631, 1.454, 7.351], [2.431, 3.045, 8.072], [10.05, 3.988, 7.869], [0.617, 5.277, 10.568], [6.997, 0.048, 0.766], [7.273, 2.771, 2.244]], "O": [[6.73, 4.616, 10.393], [8.025, 2.619, 4.132], [2.88, 3.366, 4.5], [1.735, 6.825, 9.361], [0.296, 8.862, 0.418], [9.183, 3.33, 6.092], [3.584, 4.249, 1.746], [2.162, 10.778, 5.393], [4.147, 10.198, 3.708], [9.581, 7.542, 8.79], [4.362, 6.094, 0.026], [1.705, 10.196, 2.413], [5.326, 0.487, 5.58], [4.131, 8.275, 9.462], [3.381, 8.371, 1.109], [10.241, 5.934, 7.155], [2.653, 7.51, 6.944], [10.134, 0.657, 6.548], [10.022, 6.501, 0.696], [6.718, 0.721, 2.663], [0.104, 8.57, 5.853], [8.021, 4.696, 7.912], [8.963, 3.746, 1.652], [4.313, 0.5, 8.484], [0.667, 3.648, 0.745], [3.399, 2.404, 10.033], [5.392, 2.717, 1.204], [1.155, 3.674, 6.503], [8.048, 10.483, 4.947], [7.163, 0.446, 8.0], [0.943, 9.331, 8.603], [9.075, 10.021, 9.2], [8.75, 9.847, 1.123], [0.006, 0.727, 10.781], [7.619, 8.502, 3.345], [7.496, 7.249, 0.192], [10.677, 8.044, 3.323], [6.448, 2.968, 6.207], [8.373, 7.185, 5.501], [7.362, 8.617, 7.632], [9.546, 4.591, 10.026], [9.696, 1.403, 2.253], [5.626, 8.076, 4.908], [3.881, 2.532, 6.583], [6.746, 4.809, 2.217], [0.767, 5.015, 4.163], [9.779, 2.239, 8.913], [1.58, 6.186, 1.426], [10.449, 10.395, 3.899], [2.652, 10.665, 10.602], [5.453, 7.058, 2.134], [1.615, 1.33, 8.323], [5.697, 9.48, 1.678], [5.252, 2.933, 3.682], [4.419, 5.688, 4.002], [6.728, 9.528, 10.014], [4.269, 5.611, 6.566], [2.612, 7.635, 3.806], [8.747, 6.154, 2.82], [3.387, 1.543, 2.572], [6.947, 4.97, 5.044], [4.933, 0.472, 0.22], [5.74, 3.248, 8.665], [0.97, 4.189, 8.89], [3.496, 4.623, 8.983], [0.495, 2.331, 4.342], [6.04, 6.093, 8.387], [7.773, 1.83, 0.398]], "Si": [[6.648, 4.597, 8.752], [3.78, 0.817, 9.951], [7.551, 9.871, 8.61], [1.28, 3.635, 4.858], [4.255, 2.9, 2.383], [7.733, 3.576, 5.42]], "Zr": [[6.871, 6.524, 3.57], [3.538, 1.114, 4.756], [0.603, 7.596, 7.53], [1.406, 9.332, 4.244], [3.923, 7.213, 5.289], [3.516, 6.372, 2.137], [9.681, 1.314, 4.716], [5.512, 7.959, 0.234], [8.206, 6.801, 7.413], [3.728, 10.359, 1.74], [4.643, 4.048, 10.632], [9.901, 2.512, 0.244], [10.701, 0.441, 8.44], [9.265, 8.348, 10.636], [3.812, 6.525, 8.499], [4.776, 4.087, 5.356], [2.048, 8.726, 10.252], [6.276, 9.986, 3.994], [10.783, 6.188, 2.75]]}}, "run_times": ["melt and quench on the learned potential PET-MAD-S 1.6 (with VASP's single points, to correct its pressure), 6 runs (99 to 102 atoms): 3,391 to 7,772 s each on 4 vCPUs (AMD EPYC, Intel Xeon).", "r²SCAN+rVV10 relaxation in VASP, 6 runs (99 to 102 atoms): 295 to 782 s each on 16 vCPUs (AMD EPYC, Intel Xeon).", "r²SCAN response to a field in VASP, 4 runs (99 to 102 atoms): 1,091 to 1,651 s each on 16 vCPUs (AMD EPYC, Intel Xeon).", "r²SCAN+rVV10 force constants in VASP, 4 runs (99 to 102 atoms): 501 to 685 s each on 16 vCPUs (AMD EPYC, Intel Xeon).", "r²SCAN+rVV10 elastic constants in VASP, with no result: 1,414 s on 16 vCPUs (AMD EPYC).", "HSE06 levels in VASP, 4 runs (99 to 102 atoms): 163 to 254 s each on 16 vCPUs (AMD EPYC, Intel Xeon).", "r²SCAN optical spectrum in VASP, 4 runs (99 to 102 atoms): 441 to 817 s each on 16 vCPUs (AMD EPYC, Intel Xeon).", "r²SCAN+rVV10 elastic constants in VASP, 5 runs (99 to 102 atoms): 765 to 1,348 s each on 16 vCPUs (AMD EPYC, Intel Xeon)."]}